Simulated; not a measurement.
{"formula": "MnAu8In2", "space_group": "C2/m", "property": "magnetic ground state among collinear orders", "method": {"name": "r²SCAN", "program": "dft", "known_error": "On metals of V to Ni other than oxides and halides in our tests, it told rightly whether a magnet has a net moment or is an antiferromagnet in 82 of 96, made strong magnets' net moments 14% too large on average, and gave moments to 13 of 22 that have no magnetic order. Its competing phases and elements may have used any of our builds. Put on one zero, their energies agreed within 0.13 meV per atom in nine of ten, but about one magnetic run in fifty ended in another state."}, "notes": ["The moments are spins alone, and a site's is that within a sphere whose radius is about 0.4 of its atom's shortest bond.", "A label such as Au4 counts that element's sites, in the structure's order.", "The values with spin–orbit coupling rest on a further run, with no atom moved and the spins started along c. All the others leave it out.", "Plain r²SCAN's moments in the antiferromagnetic metals that we tested were about right where the measured ones are large, but 1 to 2 μB too high where those are about 2 μB or less. Plain r²SCAN also gives moments, small or large, to many metals that have no magnetic order."], "caution": "Some of these results are doubtful; see the notes after them.", "structure": {"cell": {"a": 15.382, "b": 4.225, "c": 6.245, "beta": 101.15}, "sites": [["Mn", "2a", 0, 0, 0], ["Au", "4i", 0.0863, 0, 0.4399], ["Au", "4i", 0.1679, 0, 0.8935], ["Au", "4i", 0.271, 0, 0.3546], ["Au", "4i", 0.4626, 0, 0.2577], ["In", "4i", 0.3541, 0, 0.8136]], "relaxed_in": "r²SCAN", "starting_structure": "a calculated one from the Alexandria database"}, "values": {"magnetic_order": "antiferromagnetic", "kind_of_order_is_decided_in_this_method": true, "net_moment_μB_per_formula_unit": 0.0, "site_moments_μB": {"Mn": [4.22, -4.22], "Au4": [0.04, -0.04]}, "with_spin_orbit": {"sizes_of_spin_moments_μB": {"Mn": 4.21}}, "without_it_on_the_same_k_points": {"sizes_of_spin_moments_μB": {"Mn": 4.22}}, "list_of_orders": [{"order": "the ground state's order (spins opposed in none of the Mn–Mn pairs at 4.23 Å, none at 6.24 Å and all at 7.98 Å)", "energy_meV_per_magnetic_atom": -21}, {"order": "spins opposed in all of the Mn–Mn pairs at 4.23 Å, all at 6.24 Å and half at 7.98 Å", "energy_meV_per_magnetic_atom": -6.4}, {"order": "spins opposed in all of the Mn–Mn pairs at 4.23 Å, none at 6.24 Å and half at 7.98 Å", "energy_meV_per_magnetic_atom": -0.5}, {"order": "parallel spins", "energy_meV_per_magnetic_atom": 0}]}, "ground_state": {"method": "r²SCAN", "program": "dft", "energy_above_hull_meV_per_atom": 49}, "notes_on_the_results": {"notes": ["By their coarse meshes of k-points, the list's energies can be several meV off.", "Spins are parallel out to 7.54 Å, and opposed in all of the Mn–Mn pairs at 7.98 Å and in none at 8.45 Å. The spins form alternating (100) layers, 7.5 Å apart.", "This is the lowest state found from 15 collinear starts. The list's distances and energies, per Mn, are from rougher runs with fewer k-points, on one structure close to the final one. With the two compared states relaxed and with the full k-points, this state lies 7.7 meV per Mn below parallel spins. The list leaves out further states, from +11.0 up."]}}